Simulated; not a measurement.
{"formula": "Cr2Rh5", "space_group": "C2/c", "property": "Bader charges", "method": {"name": "r²SCAN, with Bader's analysis of the density", "program": "our DFT code", "known_error": "In our tests on over 100 crystals, our DFT code's and VASP's mean charges of an element differed by 0.01 e in the median, and by about 0.3 e at most, in perchlorates, where our DFT code's match a calculation with all the electrons."}, "notes": ["Sites are numbered by element in the order of the structure's list, and are given only where an element's atoms differ by 0.05 e or more.", "A Bader charge is not an oxidation state: in a salt it's usually smaller, and in an alloy it also counts how the atoms share the space.", "Our own script averages the atoms' charges, and gives any maximum of the density on a bond between two like atoms of a non-metal or metalloid to those atoms.", "Electrons between the atoms, as in an electride, count as an atom's unless the density has a maximum there.", "The remaining notes are on the crystal's structure and ground state.", "r²SCAN puts the magnetic metals Cr, Fe and Co too low in energy beside many of their compounds, so one that has been made can seem unstable, most of all where that element is among its competing phases.", "r²SCAN can give a metal moments that are too large, or that the real one lacks, and can choose the wrong order."], "caution": "The crystal's structure or ground state is in some doubt; see the notes after the results.", "structure": {"cell": {"a": 11.837, "b": 4.65, "c": 6.92, "beta": 94.89}, "sites": [["Cr", "8f", 0.0723, 0.1701, 0.1069], ["Rh", "4e", 0, 0.6733, 0.25], ["Rh", "8f", 0.1392, 0.3272, 0.4635], ["Rh", "8f", 0.2155, 0.1645, 0.8189]], "relaxed_in": "r²SCAN", "starting_structure": "a calculated one from the Alexandria database"}, "values": {"mean_charges_e": {"Cr": 0.9, "Rh": -0.36}, "charges_of_unlike_sites_e": {"Rh1": -0.5, "Rh2": -0.39, "Rh3": -0.26}, "mean_basin_volumes_Å3": {"Cr": 9.9, "Rh": 15.0}}, "ground_state": {"method": "r²SCAN", "program": "our DFT code", "energy_above_hull_meV_per_atom": 46, "magnetic_order": "antiferromagnetic"}, "notes_on_the_results": {"notes": ["The remaining notes are on the crystal's structure and ground state.", "In its magnetic order, a distortion shifts atoms by up to 0.01 Å, which is averaged out in the structure that is given."]}, "run_times": {"this_property": ["Our DFT code, r²SCAN single point with Bader charges (28 atoms, 280 k-points, spin-polarised): 4.7 min on 16 vCPUs (AMD EPYC)."]}}